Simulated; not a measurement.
{"formula": "KNp6O18", "space_group": "P1", "property": "Bader charges", "method": {"name": "r²SCAN+U (U = 1 eV on Np), with Bader's analysis of the density", "program": "our DFT code", "known_error": "In our tests on over 100 crystals, our DFT code's and VASP's mean charges of an element differed by 0.01 e in the median, and by about 0.3 e at most, in perchlorates, where our DFT code's match a calculation with all the electrons."}, "notes": ["Sites are numbered by element in the order of the structure's list, and are given only where an element's atoms differ by 0.05 e or more.", "A Bader charge is not an oxidation state: in a salt it's usually smaller, and in an alloy it also counts how the atoms share the space.", "Our own script averages the atoms' charges, and gives any maximum of the density on a bond between two like atoms of a non-metal or metalloid to those atoms.", "The values leave out spin–orbit coupling.", "The remaining notes are on the crystal's structure and ground state.", "The ground state's moments on neptunium are the spins alone, without the orbital moments that spin–orbit coupling brings. The real moments on neptunium, and their order, may be quite different, or they may vanish.", "With spin–orbit coupling a gap in r²SCAN+U is usually too narrow, so it needn't be nearer the real one than the gap without.", "r²SCAN+U can choose the wrong magnetic order, or give one to a crystal that really has none."], "caution": "The crystal's structure or ground state is in some doubt; see the notes after the results.", "structure": {"cell": {"a": 8.011, "b": 8.01, "c": 8.15, "alpha": 92.13, "beta": 89.39, "gamma": 120.3}, "sites": [["K", "1a", 0.0232, 0.0675, -0.0163], ["Np", "1a", 0.487, 0.475, 0.2507], ["Np", "1a", 0.4879, 0.9772, 0.2548], ["Np", "1a", 0.4898, 0.9783, 0.7548], ["Np", "1a", 0.4879, 0.4766, 0.7507], ["Np", "1a", 0.9874, 0.4737, 0.2504], ["Np", "1a", 0.9886, 0.4781, 0.7509], ["O", "1a", 0.198, 0.4089, 0.2031], ["O", "1a", 0.1711, 0.7378, 0.2927], ["O", "1a", 0.2099, 0.7685, 0.7164], ["O", "1a", 0.2149, 0.3983, 0.796], ["O", "1a", 0.3978, 0.2099, 0.2098], ["O", "1a", 0.4043, 0.1585, 0.7903], ["O", "1a", 0.4302, 0.4282, 0.5154], ["O", "1a", 0.4514, 0.91, 0.0297], ["O", "1a", 0.5271, 1.047, 0.4788], ["O", "1a", 0.5454, 0.5259, 0.9869], ["O", "1a", 0.5722, 0.7969, 0.7252], ["O", "1a", 0.571, 0.7378, 0.2868], ["O", "1a", 0.7564, 0.5471, 0.7107], ["O", "1a", 0.7738, 0.1859, 0.797], ["O", "1a", 0.8067, 0.2065, 0.2034], ["O", "1a", 0.7724, 0.5308, 0.2877], ["O", "1a", 0.99, 0.537, 0.9752], ["O", "1a", 0.9873, 0.4185, 0.5276]], "relaxed_in": "r²SCAN+U (U = 1 eV on Np)", "starting_structure": "a guess, made by putting other elements into another crystal's structure, and relaxing or resizing it with learned potentials"}, "values": {"mean_charges_e": {"K": 0.92, "Np": 2.88, "O": -1.01}, "charges_of_unlike_sites_e": {"Np1": 2.92, "Np2": 2.77, "Np3": 2.9, "Np4": 2.89, "Np5": 2.9, "Np6": 2.91, "O1": -1.05, "O2": -1.0, "O3": -1.02, "O4": -1.05, "O5": -1.01, "O6": -1.01, "O7": -1.0, "O8": -1.02, "O9": -1.01, "O10": -1.01, "O11": -0.99, "O12": -0.99, "O13": -1.01, "O14": -1.05, "O15": -1.04, "O16": -1.01, "O17": -0.98, "O18": -0.97}, "mean_basin_volumes_Å3": {"K": 22.6, "Np": 14.9, "O": 16.6}}, "ground_state": {"method": "r²SCAN+U", "program": "our DFT code", "energy_above_hull_meV_per_atom": 15, "magnetic_order": "ferrimagnetic"}, "notes_on_the_results": {"notes": ["The basins leave out 9% of the cell, where the density is under 0.001 electrons per bohr³.", "The remaining notes are on the crystal's structure and ground state.", "The crystal's relaxation moved far from the starting structure.", "Started from a learned potential's guess instead, DFT relaxes the crystal into another form, with space group P-1 and 18.46 Å³ per atom, which is 4 meV per atom lower."]}, "run_times": {"this_property": ["Our DFT code, r²SCAN+U single point with Bader charges (25 atoms, 120 k-points, spin-polarised): 8.4 min on 16 vCPUs (Intel Xeon)."]}}